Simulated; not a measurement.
{"formula": "AgCu3Ni4O12", "space_group": "Im-3", "property": "band gap", "method": {"name": "HSE06, without phonons or spin–orbit coupling", "program": "dft", "known_error": "In our tests HSE06 and r²SCAN disagreed on which magnets are half-metals, as on Co₂MnSi and Co₂FeSi, and we have no test of one spin's gap against measurement."}, "notes": ["HSE06 exaggerates a metal's splitting of the spins, and can make a half-metal of one that really has no such gap, or no moments.", "The calculation keeps the crystal's symmetry, so it could miss a gap that needs orbitals or charges to order, or atoms to pair.", "The remaining notes are on the crystal's structure and ground state.", "r²SCAN binds monovalent Cu in oxides too weakly against divalent Cu and the metal, by about 0.1 eV for each Cu atom in our test against measurement. So it makes Cu₂O unstable against CuO and Cu, though the real one is stable.", "r²SCAN+U can choose the wrong magnetic order, or give one to a crystal that really has none."], "caution": "The crystal's structure or ground state is in some doubt; see the notes after the results.", "values": {"band_gap_eV": 0.0, "gap_of_one_spin_eV": 2.11}, "structure": {"cell": {"a": 7.185}, "sites": [["Ag", "2a", 0, 0, 0], ["Cu", "6b", 0, 0.5, 0.5], ["Ni", "8c", 0.25, 0.25, 0.25], ["O", "24g", 0, 0.1746, 0.3144]], "relaxed_in": "r²SCAN+U (U = 2.4 eV on Ni)", "starting_structure": "a calculated one from the Open Quantum Materials Database"}, "ground_state": {"method": "r²SCAN+U", "program": "dft", "energy_above_hull_meV_per_atom": 96, "band_gap_eV": 0.0, "magnetic_order": "ferrimagnetic"}, "notes_on_the_results": {"notes": ["It is a half-metal in HSE06: the minority spin has a gap of 2.11 eV, with the Fermi level about 0.4 eV above the gap's lower edge.", "In r²SCAN+U it is a half-metal too.", "The remaining notes are on the crystal's structure and ground state.", "The crystal comes out as a metal with its U, which suits insulators: a U favours moments, and an order of charges or orbitals that would open a gap can be missed."]}, "run_times": {"this_property": ["HSE06 single point with band energies, 2 runs (20 atoms, 5×5×5 k-mesh, bands at 8 k-points, spin-polarised): 2.1 to 2.2 min each on 16 vCPUs (Intel Xeon).", "PBEsol+U single point, 6 runs (20 atoms, 3×3×3 k-mesh, spin-polarised): 8 to 23 s each on 4 vCPUs (Intel Xeon), summing to 1.7 min.", "PBEsol+U search for the lowest filling of the orbitals (20 atoms, 3×3×3 k-mesh, spin-polarised, light settings): 11 s on 4 vCPUs (Intel Xeon).", "Together these used 76 vCPU-minutes."]}}